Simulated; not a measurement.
{"formula": "Cs2PbMnBr6", "space_group": "P-3m1", "property": "magnetocrystalline anisotropy and orbital moments", "method": {"name": "r²SCAN with spin–orbit coupling, in the projected form, by second variation", "program": "dft", "known_error": "On insulators with first-row d³ or high-spin d⁵ ions in our tests, it missed the measured anisotropy by up to 0.35 meV per magnetic atom. On eight of those in the DFT code, second variation missed by up to 0.13 meV, which was half of that crystal's measured value, and gave the wrong sign for one with a tiny anisotropy. r²SCAN has no unique form for spins that can tilt. On 60 random magnets with small cells, in the DFT code but with older PAW data and coarser k-meshes, the spin–orbit part in its multicollinear form, which we trust less, differed from the projected form's by a median of 21%, and had the other sign for 6. In the projected form, second variation came within 10% of self-consistent runs for 56 of the 58 of those that had both."}, "notes": ["These values belong to the calculated collinear order, which may well not be the real one, and another order would have others.", "Spin–orbit coupling is added to the collinear state by second variation. In r²SCAN the spin moments within atomic spheres are Mn ±4.52 μB. This calculation leaves out the U, so its moments and gap differ from the ground state's. Without spin–orbit coupling, and on a rough k-mesh, the gap is about 3.2 eV.", "With so heavy an element, second variation can be a third off a self-consistent result.", "The anisotropy is for 0 K, and includes the dipolar energy. We haven't tested the orbital moments against measurements.", "The remaining notes are on the crystal's structure and ground state.", "In our tests on five chlorides and bromides, the gap in r²SCAN with a U was up to 1.5 eV too narrow.", "With spin–orbit coupling a gap in r²SCAN+U+rVV10 is usually too narrow, so it needn't be nearer the real one than the gap without.", "r²SCAN+U+rVV10 can choose the wrong magnetic order, or give one to a crystal that really has none."], "values": {"anisotropy_constant_MJ_per_m3": 0.016, "anisotropy_energy_meV_per_magnetic_atom": 0.036, "easy_axis": "c", "hard_axis": "[1 −1 0]", "direction_is_clear_of_the_known_error": false, "orbital_moments_μB": {"spins along c": {"Mn": 0.014}, "spins along [110]": {"Mn": 0.014}}}, "structure": {"cell": {"a": 7.679, "c": 7.043}, "sites": [["Cs", "2d", "1/3", "2/3", 0.2754], ["Pb", "1a", 0, 0, 0], ["Mn", "1b", 0, 0, 0.5], ["Br", "6i", 0.1682, 0.8318, 0.72]], "relaxed_in": "r²SCAN+U+rVV10 (U = 1.7 eV on Mn)", "starting_structure": "a calculated one from the Alexandria database"}, "ground_state": {"method": "r²SCAN+U+rVV10", "program": "dft", "energy_above_hull_meV_per_atom": 36, "magnetic_order": "antiferromagnetic"}, "notes_on_the_results": {"notes": ["In the calculated order, spins are opposed in all of the Mn–Mn pairs at 7.04 Å and in 2/3 at 7.68 Å. The real crystal's pattern can be another.", "The easiest direction comes out as c. Spins along [110] cost 0.0355 meV per magnetic atom more, and along [1 −1 0], the hardest, 0.0451. The barrier between the first two is K = 0.0158 MJ/m³. K is less than semilocal functionals usually miss by in an insulator, so which direction is easier isn't settled. The order has less symmetry than the crystal, and this is for the domain whose spins are reversed by the shortest step along a and kept by that along [110].", "In meV per magnetic atom, the energy along [110] less that along c is made of +0.046 from spin–orbit coupling in second variation and −0.010 from the dipolar fields between the atoms (without a sample's shape). Half the change in each element's spin–orbit energy is Cs −0.001, Pb +0.008, Mn +0.008, Br +0.032. That splits what two elements cause together equally between them, and would add up to the first part if second order were exact.", "Orbital moments are means over a site's atoms, projected on orthogonalised (Löwdin) atomic orbitals, in second variation, and positive where parallel to the atom's spin.", "The dipolar part is summed over the spin density of the run without spin–orbit coupling. It leaves out each atom's field on itself, taking an atom to be all the points that lie nearest to it.", "In its projected form, r²SCAN sees the spin density only along the direction that is being tested, so a tilt of the spins away from that direction has no exchange field.", "The finest k-mesh has 144 points, with a smearing of 0.05 eV. The directions are compared by their free energies at that smearing. The PAW data and the cutoff, of 528 eV, are the defaults of the DFT code.", "The remaining notes are on the crystal's structure and ground state.", "The spins lie 7.0 Å or more apart and hardly couple, so they would be paramagnetic at all but the lowest temperatures."]}, "run_times": {"this_property": ["r²SCAN single point (20 atoms, 18 k-points, spin-polarised): 13 s on 8 vCPUs (Intel Xeon).", "NumPy and SciPy, dipolar sum over the spin density: 11 s on 8 vCPUs (Intel Xeon).", "r²SCAN single point with force-theorem magnetic anisotropy, continued from the converged state, 2 runs (20 atoms, 18 k-points, spin-polarised): 64 s and 2.8 min (144-point k-mesh for the non-self-consistent bands) on 8 vCPUs (Intel Xeon).", "Together these used 34 vCPU-minutes."]}}